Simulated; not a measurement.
{"material": "P6₃/mmc Ta₄AlC₃(0001) on Pm-3m YAg(100)", "family": "joints between two conductors", "design": {"substrate": "YAg", "film": "Ta4AlC3", "fit": 1}, "method": "One abrupt interface between two stoichiometric slabs in vacuum, at 0 K, with the film strained to the substrate. Indices are on the axes of each space group's standard setting. Each crystal was relaxed beforehand in r²SCAN+rVV10 in VASP. The learned potential PET-MAD ranked its faces and endings, and with D3 chose the arrangement, and but for magnetic metals and some other magnets set the film's thinning and inner displacements and each slab's far face, which DFT holds as they are. r²SCAN+rVV10 in our DFT code (PAW, 480 eV, dipole correction) relaxed up to 6 Å on each side of the interface, and the same atoms of each slab alone, for up to three pairs of endings. The values are those of the pair with the highest work of separation less the cost of its two cuts, which is the potential's less what the bare slabs gain in DFT.", "check_against_measurements": {"summary": "The works were compared with published values for 30 pairs. The 6 pairs of solid elements, whose values rest on estimated surface energies, were 0.27 J/m² off (root mean square), but the 24 of a metal on a carbide, nitride or boride, mostly measured as liquid drops and then raised by 28% (the median by which the solid metals' calculated surface energies exceed their liquids' measured surface tensions), were 1.3 J/m² too high on average, and their differences hardly beat predicting none (1.15 against 1.26 J/m²). The work functions of 41 faces, nearly all of elements, were 0.31 eV off, and 0.11 eV too low on average. Works between other compounds, and the distance, are unchecked. About a fifth of the library was added after this comparison: most of its magnets, ordered alloys and semimetals, every crystal of over 24 atoms, and those with Pr, Nd or a noble gas.", "properties": {"work of separation": {"bar": "missed, with an error in a change of 1.18 J/m², against a bar of 0.45 and 1.44 for predicting no change", "least_change_taken_as_resolved": "1.45 J/m²"}, "contact potential": {"bar": "missed, with an error in a change of 0.41 eV, against a bar of 0.30 and 0.82 for predicting no change", "least_change_taken_as_resolved": "0.45 eV"}}}, "warnings": ["Nothing tests how far the two crystals would react in time, or whether this interface could be grown. Other faces, endings or oxygen contents can give very different values."], "substrate": {"formula": "YAg", "space_group": "Pm-3m", "lattice_lengths_A": [3.61, 3.61, 3.61], "face": "(100)", "cells_in_the_ending": 1, "outer_planes_before_relaxing": "Ag, Y at 1.8 Å", "on_the_relaxed_bare_face": "each element's outermost atom lies at a depth of 0.0 Å for Ag and 1.7 Å for Y", "bare_work_function_eV": 4.04}, "film": {"formula": "Ta4AlC3", "space_group": "P6_3/mmc", "lattice_lengths_A": [3.118, 3.118, 24.13], "face": "(0001)", "cells_in_the_ending": 1, "outer_planes_before_relaxing": "Ta, C at 1.2 Å, Ta at 2.5 Å", "on_the_relaxed_bare_face": "each element's outermost atom lies at a depth of 0.0 Å for Ta, 1.1 Å for C and 9.7 Å for Al", "note": "The lattice lengths are the unstrained crystal's, and the bare levels the strained film's.", "bare_work_function_eV": 4.93}, "fit": "15 cells of Ta₄AlC₃(0001) on 10 of YAg(100), with [25-70] along [013], in 130.3 Å² and 200 atoms; the film is strained by +3.5% and −0.4% in the plane and −1.3% along its normal", "values": {"work_of_separation_J_per_m2": 3.07, "shortest_distance_across_A": 2.63, "contact_potential_eV": 0.88}, "standard_errors": {}, "definitions": {"work_of_separation_J_per_m2": "The energy to part the interface into two relaxed slabs, with the film still strained.", "shortest_distance_across_A": "The shortest distance between an atom of the substrate and one of the film.", "contact_potential_eV": "The film's work function less the substrate's, on the bare faces that join."}, "search": ["the learned potential PET-MAD, with D3's dispersion, relaxed 32 placings of 4 pairs of endings, and has a work of separation of 3.24 J/m² for this one", "YAg ends, before relaxing and in one cell of its face, in Ag, Y at 1.8 Å", "Ta₄AlC₃ ends, before relaxing and in one cell of its face, in Ta, C at 1.2 Å, Ta at 2.5 Å"], "other_endings": ["in the same DFT with YAg ending in Y, Ag at 1.8 Å, which ranks 0.14 J/m² behind: contact potential +1.60 eV and work of separation 2.93 J/m², with a bare work function of 3.33 eV for YAg and Ta–Y nearest across (its joined cell's furthest atom, of Y, moved 0.27 Å)", "in the same DFT with YAg ending in Y, Ag at 1.8 Å and Ta₄AlC₃ ending in Al, Ta at 2.2 Å, which ranks 0.16 J/m² behind: contact potential +1.08 eV and work of separation 2.91 J/m², with a bare work function of 3.33 eV for YAg, a bare work function of 4.41 eV for Ta₄AlC₃ and Al–Y nearest across (its joined cell's furthest atom, of Al, moved 0.55 Å)"], "bonding": "shortest distance across 2.63 Å (Ta–Ag, the film's atom first); contacts within 1.17 times their covalent radii and 0.7 Å of both atoms' shortest: Ta–Ag 20.0 per nm² at 2.63–3.28 Å, Ta–Y 0.8 per nm² at 3.82 Å", "structure": {"cell_A": [[3.61, 10.83, 0.0], [-10.83, 3.61, 0.0], [0.0, 0.0, 38.4]], "symbols": "Y Ag Y Ag Y Ag Y Ag Y Ag Y Ag Y Ag Y Ag Y Ag Y Ag Y Ag Y Ag Y Ag Y Ag Y Ag Y Ag Y Ag Y Ag Y Ag Y Ag Y Ag Y Ag Y Ag Y Ag Y Ag Y Ag Y Ag Y Ag Y Ag Y Ag Y Ag Y Ag Y Ag Y Ag Y Ag Y Ag Y Ag Y Ag Y Ag Y Ag Al Ta C Ta C Ta C Ta Al Ta C Ta C Ta C Ta Al Ta C Ta C Ta C Ta Al Ta C Ta C Ta C Ta Al Ta C Ta C Ta C Ta Al Ta C Ta C Ta C Ta Al Ta C Ta C Ta C Ta Al Ta C Ta C Ta C Ta Al Ta C Ta C Ta C Ta Al Ta C Ta C Ta C Ta Al Ta C Ta C Ta C Ta Al Ta C Ta C Ta C Ta Al Ta C Ta C Ta C Ta Al Ta C Ta C Ta C Ta Al Ta C Ta C Ta C Ta", "substrate_atoms": 80, "positions_from_the_learned_potential_A": [[-7.22, 3.61, 7.16], [-5.41, 5.42, 8.81], [-7.22, 3.61, 10.68], [-5.42, 5.42, 12.48], [-7.22, 3.61, 14.29], [-5.33, 5.58, 16.31], [-6.98, 3.62, 17.89], [-5.1, 5.29, 19.42], [-7.22, 7.22, 7.16], [-5.41, 9.03, 8.81], [-7.22, 7.22, 10.68], [-5.42, 9.02, 12.48], [-7.22, 7.22, 14.29], [-5.61, 8.9, 16.3], [-7.2, 7.22, 18.58], [-5.4, 9.66, 19.41], [-7.22, 10.83, 7.16], [-5.41, 12.64, 8.81], [-7.22, 10.83, 10.68], [-5.42, 12.64, 12.48], [-7.22, 10.83, 14.29], [-5.43, 12.63, 15.99], [-7.5, 10.82, 17.98], [-5.42, 12.66, 19.29], [-3.61, 3.61, 7.16], [-1.8, 5.42, 8.81], [-3.61, 3.61, 10.68], [-1.8, 5.42, 12.48], [-3.61, 3.61, 14.29], [-1.81, 5.43, 16.28], [-3.47, 3.46, 18.02], [-1.79, 5.37, 19.39], [-3.61, 7.22, 7.16], [-1.8, 9.03, 8.81], [-3.61, 7.22, 10.68], [-1.8, 9.02, 12.48], [-3.61, 7.22, 14.29], [-1.83, 8.95, 16.1], [-3.6, 7.4, 18.19], [-1.91, 9.57, 19.38], [-3.61, 10.83, 7.16], [-5.41, 1.81, 8.81], [-3.61, 10.83, 10.68], [-5.42, 1.8, 12.48], [-3.61, 10.83, 14.29], [-5.37, 1.87, 16.04], [-3.69, 10.92, 17.57], [-1.84, 12.39, 19.33], [-10.83, 3.61, 7.16], [-9.02, 5.42, 8.81], [-0.0, 0.0, 10.68], [-9.02, 5.42, 12.48], [0.0, 0.0, 14.29], [-8.85, 5.54, 16.26], [-7.15, 14.35, 17.58], [-9.01, 4.82, 19.39], [0.0, 3.61, 7.16], [-9.02, 9.03, 8.81], [-0.0, 3.61, 10.68], [1.8, 5.42, 12.48], [0.0, 3.61, 14.29], [-9.06, 8.88, 16.28], [0.01, 3.42, 18.09], [1.46, 5.44, 19.42], [0.0, 7.22, 7.16], [1.81, 9.03, 8.81], [-0.0, 7.22, 10.68], [1.8, 9.02, 12.48], [0.0, 7.22, 14.29], [1.73, 8.94, 16.08], [-0.14, 7.37, 18.09], [1.8, 9.35, 19.35], [0.0, 10.83, 7.16], [-1.8, 1.81, 8.81], [-0.0, 10.83, 10.68], [-1.8, 1.8, 12.48], [0.0, 10.83, 14.29], [-1.77, 1.87, 16.06], [-0.0, 10.85, 17.65], [-1.68, 1.34, 19.36], [-1.42, 11.94, 31.24], [-4.97, 2.96, 29.07], [-3.45, 1.9, 27.9], [-1.45, 11.93, 26.63], [-5.0, 2.91, 25.33], [-3.5, 1.85, 23.98], [-1.51, 11.9, 22.68], [-5.06, 2.98, 21.59], [-1.9, 0.87, 31.24], [-1.84, 2.72, 29.07], [-0.32, 1.66, 27.9], [-1.93, 0.86, 26.63], [-1.88, 2.68, 25.33], [-0.38, 1.62, 24.0], [-1.98, 0.85, 22.68], [-1.92, 2.78, 21.6], [-9.61, 4.24, 31.24], [-9.54, 6.08, 29.07], [-8.03, 5.03, 27.9], [-9.64, 4.23, 26.63], [-9.59, 6.05, 25.34], [-8.09, 5.0, 24.03], [-9.68, 4.24, 22.72], [-9.62, 6.15, 21.6], [-3.11, 9.29, 31.24], [-3.04, 11.14, 29.07], [-1.53, 10.09, 27.9], [-3.14, 9.28, 26.63], [-3.06, 11.11, 25.33], [-1.55, 10.07, 23.97], [-3.16, 9.24, 22.72], [-3.16, 11.08, 21.55], [0.02, 9.05, 31.24], [0.09, 10.9, 29.07], [1.6, 9.85, 27.9], [-0.01, 9.04, 26.63], [0.05, 10.87, 25.32], [1.56, 9.84, 23.97], [-0.05, 9.02, 22.68], [0.01, 10.86, 21.49], [-7.68, 12.42, 31.24], [3.21, 10.66, 29.07], [-6.1, 13.22, 27.9], [-7.71, 12.41, 26.63], [3.17, 10.63, 25.32], [-6.14, 13.2, 24.0], [-7.77, 12.4, 22.72], [3.18, 10.63, 21.53], [-4.55, 12.18, 31.24], [-8.1, 3.2, 29.07], [-2.97, 12.98, 27.9], [-4.58, 12.17, 26.63], [-8.13, 3.16, 25.32], [-3.0, 12.92, 24.0], [-4.64, 12.14, 22.74], [-8.16, 3.16, 21.59], [-4.79, 6.64, 31.24], [-4.73, 8.49, 29.07], [-3.21, 7.44, 27.9], [-4.82, 6.63, 26.63], [-4.76, 8.47, 25.34], [-3.25, 7.42, 24.05], [-4.89, 6.58, 22.81], [-4.77, 8.34, 21.61], [-1.66, 6.4, 31.24], [-1.6, 8.25, 29.07], [-0.08, 7.2, 27.9], [-1.69, 6.39, 26.63], [-1.63, 8.24, 25.33], [-0.11, 7.2, 24.04], [-1.74, 6.34, 22.82], [-1.67, 8.1, 21.59], [1.47, 6.16, 31.24], [1.53, 8.01, 29.07], [-7.79, 10.57, 27.9], [1.43, 6.15, 26.63], [1.51, 8.0, 25.33], [-7.81, 10.56, 24.03], [1.42, 6.11, 22.8], [1.46, 7.88, 21.58], [-6.24, 9.53, 31.24], [-6.17, 11.38, 29.07], [-4.66, 10.33, 27.9], [-6.27, 9.52, 26.63], [-6.19, 11.36, 25.33], [-4.67, 10.3, 24.01], [-6.26, 9.49, 22.78], [-6.27, 11.33, 21.6], [-3.35, 3.76, 31.24], [-3.28, 5.6, 29.07], [-1.77, 4.55, 27.9], [-3.38, 3.74, 26.63], [-3.33, 5.58, 25.34], [-1.82, 4.52, 24.04], [-3.44, 3.72, 22.78], [-3.37, 5.56, 21.64], [-0.22, 3.52, 31.24], [-0.15, 5.36, 29.07], [1.36, 4.31, 27.9], [-0.25, 3.5, 26.63], [-0.19, 5.35, 25.34], [1.31, 4.29, 24.04], [-0.31, 3.5, 22.79], [-0.22, 5.34, 21.65], [-7.92, 6.88, 31.24], [-7.86, 8.73, 29.07], [-6.34, 7.68, 27.9], [-7.95, 6.87, 26.63], [-7.89, 8.72, 25.34], [-6.39, 7.66, 24.05], [-8.01, 6.88, 22.8], [-7.85, 8.71, 21.63], [-6.48, 4.0, 31.24], [-6.41, 5.84, 29.07], [-4.9, 4.79, 27.9], [-6.51, 3.98, 26.63], [-6.46, 5.82, 25.34], [-4.96, 4.76, 24.04], [-6.57, 3.96, 22.77], [-6.55, 5.81, 21.64]], "relaxed_positions_A": [[-7.22, 3.61, 7.16], [-5.41, 5.42, 8.81], [-7.22, 3.61, 10.68], [-5.42, 5.42, 12.48], [-7.22, 3.61, 14.29], [-5.35, 5.58, 16.26], [-6.98, 3.61, 17.88], [-5.1, 5.28, 19.4], [-7.22, 7.22, 7.16], [-5.41, 9.03, 8.81], [-7.22, 7.22, 10.68], [-5.42, 9.02, 12.48], [-7.22, 7.22, 14.29], [-5.61, 8.9, 16.26], [-7.2, 7.22, 18.46], [-5.39, 9.65, 19.38], [-7.22, 10.83, 7.16], [-5.41, 12.64, 8.81], [-7.22, 10.83, 10.68], [-5.42, 12.64, 12.48], [-7.22, 10.83, 14.29], [-5.42, 12.64, 15.94], [-7.49, 10.83, 17.97], [-5.4, 12.65, 19.27], [-3.61, 3.61, 7.16], [-1.8, 5.42, 8.81], [-3.61, 3.61, 10.68], [-1.8, 5.42, 12.48], [-3.61, 3.61, 14.29], [-1.82, 5.45, 16.25], [-3.45, 3.45, 18.04], [-1.78, 5.38, 19.37], [-3.61, 7.22, 7.16], [-1.8, 9.03, 8.81], [-3.61, 7.22, 10.68], [-1.8, 9.02, 12.48], [-3.61, 7.22, 14.29], [-1.82, 8.96, 16.06], [-3.62, 7.37, 18.16], [-1.98, 9.57, 19.37], [-3.61, 10.83, 7.16], [-5.41, 1.81, 8.81], [-3.61, 10.83, 10.68], [-5.42, 1.8, 12.48], [-3.61, 10.83, 14.29], [-5.34, 1.86, 16.02], [-3.71, 10.92, 17.55], [-1.88, 12.38, 19.32], [-10.83, 3.61, 7.16], [-9.02, 5.42, 8.81], [0.0, 0.0, 10.68], [-9.02, 5.42, 12.48], [0.0, 0.0, 14.29], [-8.84, 5.53, 16.22], [-7.12, 14.34, 17.57], [-9.02, 4.84, 19.36], [0.0, 3.61, 7.16], [-9.02, 9.03, 8.81], [0.0, 3.61, 10.68], [1.8, 5.42, 12.48], [0.0, 3.61, 14.29], [-9.05, 8.9, 16.24], [0.03, 3.45, 18.05], [1.45, 5.46, 19.4], [0.0, 7.22, 7.16], [1.81, 9.03, 8.81], [0.0, 7.22, 10.68], [1.8, 9.02, 12.48], [0.0, 7.22, 14.29], [1.72, 8.96, 16.05], [-0.15, 7.39, 18.1], [1.83, 9.35, 19.34], [0.0, 10.83, 7.16], [-1.8, 1.81, 8.81], [0.0, 10.83, 10.68], [-1.8, 1.8, 12.48], [0.0, 10.83, 14.29], [-1.78, 1.84, 16.04], [-0.01, 10.85, 17.7], [-1.62, 1.33, 19.35], [-1.44, 11.93, 31.27], [-4.98, 2.95, 29.1], [-3.47, 1.9, 27.94], [-1.47, 11.92, 26.66], [-5.01, 2.92, 25.35], [-3.5, 1.87, 24.0], [-1.5, 11.91, 22.7], [-5.03, 2.97, 21.59], [-1.92, 0.86, 31.27], [-1.85, 2.71, 29.1], [-0.34, 1.66, 27.94], [-1.95, 0.85, 26.66], [-1.89, 2.68, 25.35], [-0.38, 1.63, 24.0], [-1.98, 0.85, 22.69], [-1.92, 2.76, 21.59], [-9.62, 4.23, 31.27], [-9.56, 6.08, 29.1], [-8.04, 5.03, 27.94], [-9.65, 4.22, 26.66], [-9.59, 6.05, 25.36], [-8.08, 5.01, 24.02], [-9.68, 4.23, 22.72], [-9.61, 6.12, 21.6], [-3.12, 9.29, 31.27], [-3.06, 11.13, 29.1], [-1.54, 10.08, 27.94], [-3.15, 9.27, 26.66], [-3.08, 11.11, 25.34], [-1.56, 10.07, 23.98], [-3.17, 9.24, 22.72], [-3.14, 11.1, 21.56], [0.01, 9.05, 31.27], [0.07, 10.89, 29.1], [1.59, 9.84, 27.94], [-0.02, 9.03, 26.66], [0.04, 10.87, 25.34], [1.55, 9.83, 23.98], [-0.05, 9.02, 22.69], [0.02, 10.88, 21.52], [-7.69, 12.42, 31.27], [3.2, 10.65, 29.1], [-6.12, 13.21, 27.94], [-7.73, 12.4, 26.66], [3.17, 10.63, 25.34], [-6.14, 13.2, 24.0], [-7.77, 12.4, 22.72], [3.17, 10.64, 21.55], [-4.57, 12.17, 31.27], [-8.11, 3.19, 29.1], [-2.99, 12.97, 27.94], [-4.6, 12.16, 26.66], [-8.14, 3.17, 25.35], [-3.01, 12.94, 24.0], [-4.64, 12.15, 22.73], [-8.17, 3.17, 21.59], [-4.81, 6.64, 31.27], [-4.74, 8.49, 29.1], [-3.23, 7.43, 27.94], [-4.84, 6.63, 26.66], [-4.77, 8.47, 25.36], [-3.25, 7.42, 24.04], [-4.89, 6.59, 22.78], [-4.78, 8.38, 21.61], [-1.68, 6.4, 31.27], [-1.61, 8.25, 29.1], [-0.1, 7.19, 27.94], [-1.71, 6.39, 26.66], [-1.64, 8.24, 25.35], [-0.12, 7.19, 24.03], [-1.74, 6.35, 22.8], [-1.66, 8.13, 21.59], [1.45, 6.16, 31.27], [1.52, 8.01, 29.1], [-7.8, 10.56, 27.94], [1.42, 6.15, 26.66], [1.49, 8.0, 25.35], [-7.82, 10.55, 24.03], [1.41, 6.11, 22.78], [1.45, 7.91, 21.59], [-6.25, 9.53, 31.27], [-6.19, 11.37, 29.1], [-4.67, 10.32, 27.94], [-6.28, 9.52, 26.66], [-6.21, 11.36, 25.35], [-4.69, 10.3, 24.01], [-6.28, 9.49, 22.76], [-6.26, 11.33, 21.59], [-3.36, 3.75, 31.27], [-3.3, 5.6, 29.1], [-1.78, 4.55, 27.94], [-3.39, 3.74, 26.66], [-3.33, 5.58, 25.36], [-1.82, 4.53, 24.04], [-3.43, 3.74, 22.77], [-3.36, 5.57, 21.63], [-0.23, 3.51, 31.27], [-0.17, 5.36, 29.1], [1.35, 4.31, 27.94], [-0.26, 3.5, 26.66], [-0.2, 5.34, 25.37], [1.32, 4.29, 24.04], [-0.3, 3.49, 22.77], [-0.22, 5.33, 21.64], [-7.94, 6.88, 31.27], [-7.87, 8.73, 29.1], [-6.36, 7.68, 27.94], [-7.97, 6.87, 26.66], [-7.9, 8.71, 25.36], [-6.38, 7.66, 24.04], [-8.01, 6.87, 22.78], [-7.86, 8.69, 21.61], [-6.49, 3.99, 31.27], [-6.43, 5.84, 29.1], [-4.91, 4.79, 27.94], [-6.52, 3.98, 26.66], [-6.46, 5.82, 25.36], [-4.95, 4.77, 24.03], [-6.56, 3.97, 22.74], [-6.53, 5.82, 21.61]], "largest_force_eV_per_A": 0.049}, "run_times": ["structure search with the learned potential PET-MAD and D3 (200 atoms): 291 s on 16 vCPUs (AMD EPYC).", "r²SCAN+rVV10 relaxation of a slab in our DFT code, 7 runs (80 to 200 atoms): 51 to 1,177 s each on 16 vCPUs (AMD EPYC, Intel Xeon).", "r²SCAN+rVV10 single point of a slab in our DFT code, 3 runs (200 atoms): 351 to 639 s each on 60 vCPUs (Intel Xeon).", "r²SCAN+rVV10 single point of a slab in our DFT code, 4 runs (80 to 120 atoms): 57 to 227 s each on 16 vCPUs (AMD EPYC)."]}